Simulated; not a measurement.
{"formula": "CsMn2PdBr8", "space_group": "P-1", "property": "electric field gradients and quadrupole couplings", "method": {"name": "r²SCAN+U+rVV10 (U = 1.7 eV on Mn)", "program": "dft", "known_error": "In our tests on 74 crystals, none a known magnet or with a U, 83 quadrupole couplings lay typically 10% from the measured ones, but small ones can be far off, and in four salts with nearly degenerate d orbitals Fe's Mössbauer splittings were mostly 1.6 to 3 times too large."}, "notes": ["The gradients are for atoms at rest. Vzz is the tensor's principal value of largest size. A coupling is the size of eQVzz/h, for the isotope's tabulated quadrupole moment Q (Stone, IAEA, INDC(NDS)-0833, 2021). A site's number counts its element's sites in the structure's order.", "The gradients are those of the magnetic state, whose order, uneven filling of the orbitals or slight distortion can give a site a gradient or an asymmetry that the structure's symmetry forbids. Where it makes a site's atoms differ, the largest is given. An NQR line leaves out the hyperfine field of that order, which would split it.", "The remaining notes are on the crystal's structure and ground state.", "r²SCAN+U+rVV10 can choose the wrong magnetic order, or give one to a crystal that really has none."], "caution": "The crystal's structure or ground state is in some doubt; see the notes after the results.", "structure": {"cell": {"a": 6.575, "b": 6.605, "c": 9.346, "alpha": 91.77, "beta": 91.41, "gamma": 117.66}, "sites": [["Cs", "1a", 0, 0, 0], ["Mn", "2i", 0.3437, 0.668, 0.2718], ["Pd", "1b", 0, 0, 0.5], ["Br", "2i", 0.029, 0.3222, 0.6636], ["Br", "2i", 0.291, 0.9606, 0.6552], ["Br", "2i", 0.3332, 0.3007, 0.3372], ["Br", "2i", 0.3339, 0.6716, 0.0105]], "relaxed_in": "r²SCAN+U+rVV10 (U = 1.7 eV on Mn)", "starting_structure": "a calculated one from the Alexandria database"}, "values": {"sites": {"Cs": {"Vzz_1e21_V_per_m2": 2.44, "asymmetry": 0.71, "isotope": "133Cs", "quadrupole_coupling_size_MHz": 0.202, "highest_NQR_line_MHz": 0.041}, "Mn": {"Vzz_1e21_V_per_m2": -2.3, "asymmetry": 0.59, "isotope": "55Mn", "quadrupole_coupling_size_MHz": 18.4, "highest_NQR_line_MHz": 5.2}, "Pd": {"Vzz_1e21_V_per_m2": null}, "Br1": {"Vzz_1e21_V_per_m2": 39.2, "asymmetry": 0.54, "Vzz_axis": "towards a neighbouring Pd", "isotope": "79Br", "quadrupole_coupling_size_MHz": 292, "highest_NQR_line_MHz": 153}, "Br2": {"Vzz_1e21_V_per_m2": 41.2, "asymmetry": 0.53, "Vzz_axis": "towards a neighbouring Pd", "isotope": "79Br", "quadrupole_coupling_size_MHz": 307, "highest_NQR_line_MHz": 161}, "Br3": {"Vzz_1e21_V_per_m2": 25.8, "asymmetry": 0.75, "Vzz_axis": "at 42° to its shortest bond (to Mn)", "isotope": "79Br", "quadrupole_coupling_size_MHz": 193, "highest_NQR_line_MHz": 105}, "Br4": {"Vzz_1e21_V_per_m2": 19.0, "asymmetry": 0.05, "Vzz_axis": "along c (towards a neighbouring Mn)", "isotope": "79Br", "quadrupole_coupling_size_MHz": 142, "highest_NQR_line_MHz": 71.0}}}, "ground_state": {"method": "r²SCAN+U+rVV10", "program": "dft", "energy_above_hull_meV_per_atom": 88, "magnetic_order": "antiferromagnetic", "kind_of_order_is_decided_in_this_method": false}, "notes_on_the_results": {"notes": ["In 10²¹ V/m², Vzz comes out as −9.64 (asymmetry 0.47) at Pd. That isn't given as a value, since it's what is left of large parts that cancel, on which our codes have disagreed.", "By Löwdin's projections, Br1's p orbital along the axis of Vzz holds 1.58 electrons, and the two across it 1.90 each on average; Br2's p orbital along the axis of Vzz holds 1.56 electrons, and the two across it 1.90 each on average; Br3's p orbital along the axis of Vzz holds 1.69 electrons, and the two across it 1.88 each on average. These counts move charge from anions to cations, so they compare only between sites with like neighbours, and to about 0.03 electron. In our tests such counts followed large changes of a gradient, but not always those of about 10%.", "The remaining notes are on the crystal's structure and ground state.", "The crystal's relaxation began in space group P-3 with 12 atoms in the primitive cell, and didn't keep that symmetry.", "The magnetic order is undecided, since the lowest states are too close to rank with confidence.", "Against the structure on which the magnetic orders were first compared, the lowest one's relaxation strains the crystal by up to 4.3% and shifts atoms by up to 0.07 Å.", "The crystal has moments on Pd, which has no U, and in our tests on such compounds the gap in r²SCAN+U+rVV10 was typically a third of HSE06's."]}, "run_times": {"this_property": ["r²SCAN+U+rVV10 single point with electric field gradients (24 atoms, 72 k-points, spin-polarised): 1.9 min on 16 vCPUs (Intel Xeon).", "r²SCAN+U+rVV10 single point (24 atoms, 72 k-points, spin-polarised): 93 s on 16 vCPUs (Intel Xeon).", "Together these used 55 vCPU-minutes."]}}